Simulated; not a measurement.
{"formula": "BaFe2(PO4)2", "space_group": "P1", "property": "band gap and magnetic moments under pressure", "method": {"name": "r²SCAN+U (U = 2.5 eV on Fe), from cells of slightly less and more volume with the shape and atoms relaxed, at 0 K", "program": "dft", "known_error": "In our tests of r²SCAN on nine mostly stiff crystals without moments, the gap's dE/d ln V was on average 1.0 eV from the measured one and its dE/dP 7 meV per GPa, though a soft crystal's error per GPa can be many times that, and those tests say nothing of a magnet's slopes."}, "notes": ["The remaining notes are on the crystal's structure and ground state.", "In our tests on oxides, the gap in r²SCAN with a U missed measured ones by 0.5 eV on average, and was about as often too wide as too narrow.", "r²SCAN+U can choose the wrong magnetic order, or give one to a crystal that really has none.", "With a U, an order of the d orbitals can distort a crystal far more than it really does."], "caution": "Some of these results are doubtful; see the notes after them.", "structure": {"cell": {"a": 4.882, "b": 4.887, "c": 8.27, "alpha": 73.25, "beta": 73.7, "gamma": 60.16}, "sites": [["Ba", "1a", 0, 0, 0], ["Fe", "1a", 0.1728, 0.1665, 0.4898], ["Fe", "1a", 0.8265, 0.8405, 0.5106], ["P", "1a", 0.4232, 0.4301, 0.7279], ["P", "1a", 0.5822, 0.5792, 0.2728], ["O", "1a", 0.1552, 0.4438, 0.6528], ["O", "1a", 0.2579, 0.853, 0.3394], ["O", "1a", 0.3497, 0.3614, 0.9215], ["O", "1a", 0.4347, 0.7567, 0.6679], ["O", "1a", 0.5769, 0.2495, 0.3419], ["O", "1a", 0.6369, 0.6411, 0.0791], ["O", "1a", 0.7536, 0.1609, 0.665], ["O", "1a", 0.8579, 0.5733, 0.3352]], "relaxed_in": "r²SCAN+U (U = 2.5 eV on Fe)", "starting_structure": "a calculated one from the Materials Project"}, "values": {"gap_slope_with_pressure_meV_per_GPa": -11.1, "gap_slope_with_log_volume_eV": 0.73, "least_direct_gap_slope_with_log_volume_eV": 0.73, "log_moment_slope_with_log_volume": 0.01, "hydrostatic_bulk_modulus_GPa": 65.8}, "ground_state": {"method": "r²SCAN+U", "program": "dft", "energy_above_hull_meV_per_atom": 0, "band_gap_eV": 3.09, "magnetic_order": "antiferromagnetic"}, "notes_on_the_results": {"notes": ["With 2% less and more volume (steps of 0.02 in ln V), and the shape and atoms relaxed, in the same magnetic order, the pressure changes by +1.38 and −1.25 GPa, which is a bulk modulus of 65.8 GPa. Each 1% of volume changes a by 0.13%, b by 0.12% and c by 0.67%, and the angles too.", "The r²SCAN+U gap changes by −15 meV when squeezed and by +14 meV when stretched, so dE/d ln V is 0.73 eV and dE/dP is −11.1 meV per GPa.", "The gap stays direct, so the least direct gap has nearly the same slope.", "The integral of the spin density's size, which is 0.61 μB per atom, changes by −0.03% when squeezed and by +0.03% when stretched, so d ln m/d ln V is 0.01.", "A slope of under 1 eV in the volume is within the method's error, so even its sign is unsure.", "The remaining notes are on the crystal's structure and ground state.", "The crystal's relaxation began in space group R-3 with 13 atoms in the primitive cell, and didn't keep that symmetry."]}, "run_times": {"this_property": ["r²SCAN+U relaxation in a fixed cell, 9 runs (26 atoms, 128 k-points, spin-polarised): from 83 s (1 step) to 4.2 min (7 steps) on 16 vCPUs (AMD EPYC), summing to 27 min.", "r²SCAN+U single point with band energies, 3 runs (26 atoms, 128 k-points, bands at 76 k-points, spin-polarised): 80 s to 1.8 min each on 16 vCPUs (AMD EPYC), summing to 4.6 min.", "Together these used 8.5 vCPU-hours."]}}